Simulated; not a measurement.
{"formula": "LiBa2Fe2N3", "space_group": "C2/c", "property": "surface energy and band edges", "of": {"face": "(1 1 0)", "termination": "N, with Fe at 0.90 Å beneath it as cut"}, "method": {"name": "r²SCAN on a slab, with HSE06 for the band edges that are marked so", "program": "dft", "known_error": "Magnets with a gap are untested, and on ten faces of other crystals ionisation energies were on average 0.8 eV too low in r²SCAN and 0.4 eV off in HSE06, and up to 1.7 and 1.1 too low."}, "notes": ["The slab was started in the crystal's magnetic order, and no other was tried at the face.", "The band edges are the crystal's own, and leave out the face's states in the gap.", "The moments are sizes, for each element's outermost atoms, however deep those lie. Each is within a sphere whose radius is about 0.4 of its atom's shortest bond, so a change in that bond at the face changes the value by that alone.", "The cut parts a slightly buckled plane of atoms, and a face that ends in the whole plane can have very different values.", "The cut breaks 13.0 Ba–N (2.72 to 2.92 Å), 4.3 Fe–N (1.91 Å) and 2.2 Fe–Fe (2.43 Å) bonds per nm², for the two new faces together.", "The slab's atoms weren't shaken in DFT, so any distortion that orders the orbitals at the face may have been missed. In our tests with a U on six faces whose ions have a choice of orbitals, shaking lowered two surface energies, by 12 and 23%.", "The slab is bare and stoichiometric. A learned potential (PET-OMat) chose its cut and starting positions, from which r²SCAN relaxed it, with its middle held. A reconstruction may have been missed.", "The remaining notes are on the crystal's structure and ground state.", "r²SCAN can choose the wrong magnetic order, or give one to a crystal that really has none."], "caution": "Some of these results are doubtful; see the notes after them.", "values": {"surface_energy_J_per_m2": 0.91, "ionisation_energy_eV": 2.08, "electron_affinity_eV": 1.38, "ionisation_energy_hse06_eV": 2.46, "electron_affinity_hse06_eV": 0.97, "gap_at_face_eV": 0.11, "empty_surface_states_below_conduction_bottom_eV": 0.6, "tensile_surface_stress_averaged_over_directions_N_per_m": 0.0, "outer_atoms_move_out_from_slab_middle_A": {"N": -0.97}, "moment_within_spheres_of_topmost_atoms_μB": {"Fe": 2.57}, "their_moment_within_spheres_in_the_crystal_μB": {"Fe": 2.48}}, "structure": {"cell": {"a": 6.877, "b": 11.785, "c": 6.779, "beta": 92.52}, "sites": [["Li", "4e", 0, 0.187, 0.25], ["Ba", "8f", 0.2461, 0.0689, 0.9018], ["Fe", "8f", 0.1347, 0.294, 0.6069], ["N", "4e", 0, 0.5991, 0.25], ["N", "8f", 0.1368, 0.1449, 0.5017]], "relaxed_in": "r²SCAN", "starting_structure": "a calculated one from the Materials Project", "slab": {"atoms": 48, "thickness_A": 17.8, "surface_cell": {"a": 6.82, "b": 6.78, "gamma": 91.3}}}, "ground_state": {"method": "r²SCAN", "program": "dft", "energy_above_hull_meV_per_atom": 0, "magnetic_order": "antiferromagnetic"}, "notes_on_the_results": {"notes": ["Those differ slightly, which adds to the error of any difference between the runs, and can by itself fail a check.", "Relaxing moves N atoms by up to 2.1 Å, so the values are of a face that has rearranged, and may no longer end as it was cut.", "The remaining notes are on the crystal's structure and ground state.", "Without a U, the gap in r²SCAN of a compound with moments on an open d shell can be several times too narrow."]}, "run_times": {"this_property": ["The learned potential PET-OMat, first guess at the structure, which DFT may not use (16 atoms): 8 s on 4 vCPUs (AMD EPYC).", "The learned potential PET-OMat, screening and relaxations of candidate slabs, 3 runs (at most 96 atoms): from 1.8 min (1 face) to 9.0 min (14 faces) on 16 vCPUs (AMD EPYC), summing to 14 min.", "r²SCAN relaxation in a fixed cell (32 atoms, 16 k-points, spin-polarised, cell with vacuum, 7 steps): 7 s on one H100 GPU.", "r²SCAN relaxation in a fixed cell, 7 runs (spin-polarised, cell with vacuum): from 2.3 min (32 atoms, 16 k-points, 5 steps) to 16 min (80 atoms, 24 k-points, 5 steps) on 16 vCPUs, summing to 48 min.", "r²SCAN single point, 3 runs (spin-polarised, cell with vacuum): from 1.7 min (32 atoms, 9 k-points) to 53 min (48 atoms, 64 k-points) on 16 vCPUs, summing to 60 min.", "r²SCAN single point, 8 runs (spin-polarised): from 14 s (32 atoms, 9 k-points, cell with vacuum) to 20 min (80 atoms, 48 k-points, cell with vacuum) on 16 vCPUs, summing to 37 min.", "r²SCAN single point (16 atoms, 720 k-points, spin-polarised): 8 s on one H100 GPU.", "r²SCAN single point with band energies (48 atoms, 64 k-points, bands at 20 k-points, spin-polarised, cell with vacuum): 33 min on 16 vCPUs (Intel Xeon).", "HSE06 single point with band energies (16 atoms, 3×3×3 k-mesh, bands at 3 k-points, spin-polarised): 54 s on 16 vCPUs (Intel Xeon).", "r²SCAN single point with band energies (16 atoms, 3×3×3 k-mesh, bands at 1 k-point, spin-polarised): 31 s on 4 vCPUs (Intel Xeon).", "r²SCAN single point with band energies, 2 runs (spin-polarised): 19 s (16 atoms, 80 k-points, bands at 1 k-point) and 6.0 min (48 atoms, 25 k-points, bands at 20 k-points, cell with vacuum) on 16 vCPUs (Intel Xeon).", "HSE06 single point (32 atoms, 9 k-points, spin-polarised, cell with vacuum): 37 min on 16 vCPUs (Intel Xeon).", "HSE06 single point, 2 runs (9 k-points, spin-polarised, cell with vacuum): 92 s (32 atoms) and 8.6 min (48 atoms) on 16 vCPUs.", "Together these used 65 vCPU-hours and 15 s of an H100.", "These runs were for 3 cuts of its faces together."]}}